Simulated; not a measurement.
{"formula": "Mg2InPN4", "space_group": "Pmn2_1", "property": "band gap", "method": {"name": "HSE06, without phonons or spin–orbit coupling, but for the values that name the coupling", "program": "dft", "known_error": "In our tests on 150 semiconductors to which it gave 1 to 4 eV, HSE06 missed the measured gap by 0.3 eV on average, and was up to about 1 eV too narrow in ionic ones."}, "notes": ["Coordinates of k are in the reciprocal axes of the conventional cell."], "values": {"band_gap_eV": 3.21, "gap_type": "indirect, but nearly direct", "valence_top_at": "zone-boundary point k = (0, 0.5, 0)", "conduction_bottom_at": "Γ", "least_direct_gap_eV": 3.24, "least_direct_gap_at": "Γ", "band_gap_with_spin_orbit_eV": 3.21}, "structure": {"cell": {"a": 6.433, "b": 5.662, "c": 5.231}, "sites": [["Mg", "4b", 0.2473, 0.169, 0], ["In", "2a", 0, 0.352, 0.4983], ["P", "2a", 0, 0.676, 0.9925], ["N", "2a", 0, 0.3938, 0.0828], ["N", "2a", 0, 0.6897, 0.6776], ["N", "4b", 0.2077, 0.8188, 0.1046]], "relaxed_in": "r²SCAN", "starting_structure": "a calculated one from the Alexandria database"}, "ground_state": {"method": "r²SCAN", "program": "dft", "energy_above_hull_meV_per_atom": 8, "band_gap_eV": 2.36, "magnetic_order": "none"}, "notes_on_the_results": {"notes": ["Spin–orbit coupling doesn't change the gap in r²SCAN on this structure, and so is taken not to change HSE06's."]}, "run_times": {"this_property": ["HSE06 single point with band energies (16 atoms, 54 k-points, bands at 2 k-points): 52 s on 16 vCPUs (AMD EPYC).", "r²SCAN+SOC single point with band energies (16 atoms, 48 k-points, with a search for the band edges over many further k-points): 2.4 min on 16 vCPUs (AMD EPYC).", "Together these used 51 vCPU-minutes.", "Of these, the runs added for a study of the band edges with spin–orbit coupling (methods run: r²SCAN+SOC) used 38 vCPU-minutes.", "A calculation may also rest on runs that weren't added for it."]}}